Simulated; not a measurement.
{"formula": "Sr2Sn(OH)8", "space_group": "P2_1/c", "property": "relaxed structure and formation energy", "method": {"name": "r²SCAN", "program": "dft", "known_error": "On oxides and halides in our tests, it missed measured formation enthalpies by 0.07 eV per atom and volumes by 1% on average. Its competing phases and elements may have used one too. Put on one zero, their energies agreed within 0.13 meV per atom in nine of ten, but about one magnetic run in fifty ended in another state."}, "notes": ["The values with spin–orbit coupling rest on a further run, with no atom moved. All the others leave it out.", "The hull is built from a list of measured and predicted phases of these elements, in the same method. Most of those were relaxed by a learned potential and then loosely by DFT, which in a few left the potential's cell as it was.", "The formation energy leaves out zero-point energy, which matters with so much hydrogen.", "A label such as O1 counts that element's sites, in the structure's order.", "The gap in r²SCAN is typically 20 to 30% too narrow, by our tests."], "caution": "Some of these results are doubtful; see the notes after them.", "values": {"formation_energy_eV_per_atom": -1.702, "energy_above_hull_meV_per_atom": 0, "cohesive_energy_eV_per_atom": 4.24, "band_gap_eV": 4.64, "gap_is_direct": true, "least_direct_gap_eV": 4.64, "density_g_per_cm3": 3.83, "volume_Å3_per_atom": 9.82, "magnetic_order": "none", "formation_energy_with_spin_orbit_eV_per_atom": -1.701, "band_gap_with_spin_orbit_eV": 4.64, "least_direct_gap_with_spin_orbit_eV": 4.64, "dimensions_of_bonding": 3, "is_polar": false, "nearest_neighbours_Å": {"O–H": 0.96, "Sn–O": 2.06, "Sr–O": 2.49}, "neighbours": {"Sr": "8 O at 2.49 to 2.74 Å [distorted SrO₈ triangular dodecahedron]", "Sn": "6 O (2 at 2.06, 2 at 2.07 and 2 at 2.08 Å) [SnO₆ octahedron, angles 86 to 94°]", "O1, O2 and O3": "1 H at 0.97 to 1.00 Å, 1 Sn at 2.06 to 2.08 Å and 2 Sr at 2.58 to 2.74 Å", "O4": "1 H at 0.96 Å and 2 Sr at 2.49 and 2.71 Å (Sr–O–Sr 102°)", "H1": "1 O at 0.97 Å, facing 1 O at 1.98 Å (O–H···O 172°)", "H2": "1 O at 1.00 Å, facing 1 O at 1.65 Å (O–H···O 178°)", "H3": "1 O at 0.96 Å, facing 1 O at 2.32 Å (O–H···O 137°)", "H4": "1 O at 0.97 Å, facing 1 O at 2.08 Å (O–H···O 174°)"}, "shortest_distances_of_other_pairs_Å": {"Sr–Sn": 3.69}, "lowest_mixture_of_other_formulas": [{"formula": "SrSn(OH)6", "space_group": "P2_1/c", "share_of_atoms": 0.737, "formation_energy_eV_per_atom": -1.591, "structure_is_from": "the Materials Project"}, {"formula": "Sr(OH)2", "space_group": "Pnma", "share_of_atoms": 0.263, "formation_energy_eV_per_atom": -1.973, "structure_is_from": "the Materials Project"}], "energy_above_that_mixture_meV_per_atom": -11}, "measured": ["Measured at an unlisted temperature: a = 6.006 Å, b = 11.058 Å, c = 6.129 Å and β = 112.98° (Wu et al., Journal of Solid State Chemistry 151, 56, 2000; COD 1522227). The relaxed volume is 0.4% smaller. In the measured cell, the relaxed fractional coordinates put every atom but H within 0.05 Å of its measured place, and every H within 0.24 Å. A measured place of H is often rough, above all where it was found with X-rays, which hardly see H and put it too near the atom that it is bonded to.", "Measured: volume 9.86 Å³/atom (diffraction)."], "structure": {"cell": {"a": 5.998, "b": 11.065, "c": 6.102, "beta": 112.88}, "sites": [["Sr", "4e", 0.2738, 0.1294, 0.6044], ["Sn", "2a", 0, 0, 0], ["O", "4e", 0.0159, 0.1723, 0.8702], ["O", "4e", 0.1175, 0.5605, 0.2442], ["O", "4e", 0.3524, 0.0268, 0.2402], ["O", "4e", 0.4435, 0.7267, 0.4706], ["H", "4e", 0.144, 0.6997, 0.7365], ["H", "4e", 0.2397, 0.6241, 0.3257], ["H", "4e", 0.3624, 0.7416, 0.0673], ["H", "4e", 0.4231, 0.0858, 0.1686]], "relaxed_in": "r²SCAN", "before_relaxation": {"source": "a measured one from the Crystallography Open Database", "space_group": "P2_1/c", "cell": {"a": 6.006, "b": 11.058, "c": 6.129, "beta": 112.98}, "sites": [["Sr", "4e", 0.274, 0.1298, 0.6046], ["Sn", "2a", 0, 0, 0], ["O", "4e", 0.0177, 0.1715, 0.8725], ["O", "4e", 0.1183, 0.5603, 0.2473], ["O", "4e", 0.3485, 0.0249, 0.2412], ["O", "4e", 0.4484, 0.7269, 0.4786], ["H", "4e", 0.1224, 0.6819, 0.7181], ["H", "4e", 0.2301, 0.606, 0.3207], ["H", "4e", 0.3712, 0.7355, 0.0407], ["H", "4e", 0.4086, 0.0814, 0.1967]]}}, "notes_on_the_results": {"notes": ["DFT reaches this structure both by itself and after a learned potential has taken the relaxation's first steps. No distortion of lower symmetry was looked for, except any that an order of spins or orbitals brings, so the crystal may be unstable against one.", "Through its 8 O, Sr shares edges with 4 Sr and 2 Sn, and corners with 2 Sn. Through its 6 O, Sn shares edges with 4 Sr, and corners with 4 Sr.", "The formation energy is relative to fcc Sr (ferromagnetic in r²SCAN, unlike the real metal; the moments lower that metal by about 8 meV per Sr atom), grey Sn, O₂ molecules and H₂ molecules.", "Learned potentials relaxed some other structures of this formula and put them higher, and DFT didn't calculate them, so one may still be lower.", "The relaxed crystal is itself among the listed phases, one from the Materials Project, and the Materials Project or the COD lists a sample in its space group.", "No moments survive from a start with parallel spins.", "The band gap is direct, at Γ."]}, "run_times": {"relaxation_and_ground_state": ["The learned potential PET-MAD, first guess at the structure, which DFT may not use (38 atoms): 14 s on 4 vCPUs (AMD EPYC).", "r²SCAN single point, 3 runs (38 atoms): from 10 s (24 k-points, spin-polarised) to 17 s (126 k-points) on 16 vCPUs (AMD EPYC), summing to 38 s.", "r²SCAN single point (38 atoms, 18 k-points): 11 s on 4 vCPUs (AMD EPYC).", "r²SCAN relaxation, 2 runs (38 atoms): 12 s (18 k-points, 7 steps) and 15 s (24 k-points, 6 steps) on 16 vCPUs (AMD EPYC).", "r²SCAN single point with band energies, 3 runs (38 atoms, 24 k-points): from 6 s (bands at 10 k-points) to 16 s (bands at 86 k-points) on 16 vCPUs (AMD EPYC), summing to 30 s.", "r²SCAN+SOC single point with band energies (38 atoms, 18 k-points, bands at 15 k-points): 26 s on 16 vCPUs (AMD EPYC).", "Together these used 34 vCPU-minutes."]}}